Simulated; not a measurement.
{"formula": "CsBiF6", "space_group": "R-3", "property": "band gap", "method": {"name": "HSE06, without phonons or spin–orbit coupling, but for the values that name the coupling", "program": "dft", "known_error": "In our tests on ten ionic halides to which it gave 4 to 6 eV, HSE06 was 1.1 to 2.6 eV narrower than the measured band gap."}, "notes": ["The change that spin–orbit coupling makes to the gap is from HSE06 made self-consistent with it.", "Coordinates of k are in the reciprocal axes of the conventional cell."], "structure": {"cell": {"a": 7.975, "c": 8.173}, "sites": [["Cs", "3a", 0, 0, 0], ["Bi", "3b", 0, 0, 0.5], ["F", "18f", 0.0503, 0.2229, 0.6456]], "relaxed_in": "r²SCAN", "starting_structure": "a measured one from the Crystallography Open Database"}, "values": {"band_gap_eV": 5.4, "gap_type": "indirect", "valence_top_at": "zone-boundary point k = (0.5, 0, 0.5)", "conduction_bottom_at": "Γ", "least_direct_gap_eV": 5.56, "least_direct_gap_at": "Γ", "band_gap_with_spin_orbit_eV": 5.39, "least_direct_gap_with_spin_orbit_eV": 5.58}, "ground_state": {"method": "r²SCAN", "program": "dft", "energy_above_hull_meV_per_atom": 0, "band_gap_eV": 3.99, "band_gap_with_spin_orbit_eV": 4.01, "magnetic_order": "none"}, "run_times": {"this_property": ["HSE06 single point with band energies, 2 runs (8 atoms): 8 s (3×3×3 k-mesh, bands at 1 k-point) and 11 s (54 k-points, bands at 2 k-points) on 16 vCPUs (AMD EPYC).", "HSE06+SOC single point with band energies (8 atoms, 3×3×3 k-mesh, bands at 1 k-point): 35 s on 16 vCPUs (AMD EPYC).", "Together these used 14 vCPU-minutes."]}}